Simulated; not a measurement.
{"formula": "C8H6Br2CdN4", "space_group": "Cmcm", "property": "relaxed structure and formation energy", "method": {"name": "r²SCAN+rVV10", "program": "dft", "known_error": "On molecular and organic crystals with hydrogen in our tests, none with a Hubbard U, it put 14 formation energies 0.1 eV per atom below their measured enthalpies, and made volumes 5% too small, on average. Its competing phases and elements may have used any of our builds. Put on one zero, their energies agreed within 0.13 meV per atom in nine of ten, but about one magnetic run in fifty ended in another state."}, "notes": ["A learned potential took the relaxation's first steps, and DFT finished it. No distortion of lower symmetry was looked for, except any that an order of spins or orbitals brings, so the crystal may be unstable against one.", "The hull is built from a list of measured and predicted phases of these elements, in the same method. Most of those were relaxed by a learned potential and then loosely by DFT, which in a few left the potential's cell as it was.", "The formation energy leaves out zero-point energy, which matters with so much hydrogen.", "An organic compound can lie far above the hull and still keep, since its bonds change only over high barriers.", "The groups are judged by their atoms' distances, and leave out bonds to metals.", "A label such as C1 counts that element's sites, in the structure's order.", "The formation energy is relative to hcp Cd, graphite, N₂ molecules, H₂ molecules and solid Br₂.", "Our list of phases has no other structure of this formula, so none was compared.", "The gap in r²SCAN+rVV10 is typically 20 to 30% too narrow, by our tests."], "values": {"formation_energy_eV_per_atom": -0.024, "energy_above_hull_meV_per_atom": 310, "cohesive_energy_eV_per_atom": 4.75, "band_gap_eV": 2.0, "gap_is_direct": true, "least_direct_gap_eV": 2.0, "density_g_per_cm3": 2.64, "volume_Å3_per_atom": 12.89, "magnetic_order": "none", "covalent_groups_of_non_metals_per_formula_unit": {"C8H6N4": 1}, "dimensions_of_bonding": 2, "is_polar": false, "nearest_neighbours_Å": {"C–H": 1.08, "C–N": 1.33, "N–N": 1.33, "C–C": 1.39, "Cd–N": 2.36, "Cd–Br": 2.73}, "neighbours": {"Cd": "2 N at 2.36 Å (174° apart) and 4 Br (2 at 2.73 and 2 at 2.81 Å) [CdN₂Br₄ octahedron, angles 85 to 95°]", "C1": "3 C (1 at 1.39, 1 at 1.41 and 1 at 1.47 Å)", "C2": "1 H at 1.08 Å and 2 C at 1.39 Å (C–C–C 118°)", "C3 and C4": "1 H at 1.08 Å, 1 N at 1.33 Å and 1 C at 1.39 to 1.41 Å (N–C–C 123 to 124°)", "N1": "1 N at 1.33 Å, 1 C at 1.33 Å (N–N–C 121°) and 1 Cd at 2.36 Å", "N2": "1 C at 1.33 Å and 1 N at 1.33 Å (C–N–N 119°)", "H1, H2 and H3": "1 C at 1.08 Å", "Br": "2 Cd at 2.73 and 2.81 Å (90° apart)"}, "shortest_distances_of_other_pairs_Å": {"Cd–Cd": 3.91}, "lowest_mixture_of_other_formulas": [{"formula": "Cd(NH3)2Br2", "space_group": "C2/m", "share_of_atoms": 0.524, "formation_energy_eV_per_atom": -0.63, "structure_is_by_analogy": true}, {"formula": "C", "share_of_atoms": 0.381}, {"formula": "N2", "space_group": "P4_2/mnm", "share_of_atoms": 0.095, "formation_energy_eV_per_atom": -0.047, "structure_is_from": "the Materials Project"}], "energy_above_that_mixture_meV_per_atom": 310}, "measured": ["Measured at 223 K: a = 11.755 Å, b = 11.962 Å and c = 7.869 Å (Domasevitch et al., Acta Crystallographica C, 2012; COD 2018605). The relaxed volume is 2.1% smaller. In the measured cell, the relaxed fractional coordinates put every atom but H within 0.05 Å of its measured place, and every H within 0.19 Å. A measured place of H is often rough, above all where it was found with X-rays, which hardly see H and put it too near the atom that it is bonded to.", "Measured: volume 13.17 Å³/atom (223 K, diffraction)."], "structure": {"cell": {"a": 11.702, "b": 11.861, "c": 7.804}, "sites": [["Cd", "4c", 0, 0.0101, 0.25], ["C", "8g", 0.0629, 0.4904, 0.25], ["C", "8g", 0.1264, 0.3916, 0.25], ["C", "8g", 0.1266, 0.5909, 0.25], ["C", "8g", 0.2446, 0.4008, 0.25], ["N", "8g", 0.2017, 0.9996, 0.25], ["N", "8g", 0.2398, 0.5955, 0.25], ["H", "8g", 0.0855, 0.6727, 0.25], ["H", "8g", 0.0886, 0.3084, 0.25], ["H", "8g", 0.2014, 0.8269, 0.25], ["Br", "8f", 0, 0.1651, 0.5079]], "relaxed_in": "r²SCAN+rVV10", "before_relaxation": {"source": "a measured one from the Crystallography Open Database", "space_group": "Cmcm", "cell": {"a": 11.755, "b": 11.962, "c": 7.869}, "sites": [["Cd", "4c", 0, 0.0109, 0.25], ["C", "8g", 0.0623, 0.491, 0.25], ["C", "8g", 0.1262, 0.3935, 0.25], ["C", "8g", 0.127, 0.5906, 0.25], ["C", "8g", 0.243, 0.4031, 0.25], ["N", "8g", 0.2021, 0.9999, 0.25], ["N", "8g", 0.2389, 0.5953, 0.25], ["H", "8g", 0.0871, 0.6587, 0.25], ["H", "8g", 0.0908, 0.3231, 0.25], ["H", "8g", 0.2136, 0.837, 0.25], ["Br", "8f", 0, 0.161, 0.5078]]}}, "notes_on_the_results": {"notes": ["Through its 2 N and 4 Br, Cd shares edges with 2 Cd. That count leaves out C.", "The strongest bonds, judged by their lengths, form layers, and the shortest contact between those is H–H at 2.28 Å. Between atoms other than H it is C–N at 3.63 Å.", "No moments survive from a start with parallel spins.", "The band gap is direct, at the zone-boundary point k = (0, 1, 0). Here k is in the reciprocal axes of the conventional cell."]}, "run_times": {"relaxation_and_ground_state": ["The learned potential PET-MAD, first guess at the structure, which DFT may not use (42 atoms): 19 s on 4 vCPUs (AMD EPYC).", "r²SCAN+rVV10 single point (42 atoms, 3×3×3 k-mesh, spin-polarised): 13 s on 16 vCPUs (AMD EPYC).", "r²SCAN+rVV10 relaxation, 2 runs (42 atoms): 16 s (96 k-points, 2 steps) and 17 s (3×3×3 k-mesh, 9 steps) on 16 vCPUs (AMD EPYC).", "r²SCAN+rVV10 single point with band energies, 2 runs (42 atoms, 3×3×3 k-mesh): 9 s (bands at 4 k-points) and 16 s (bands at 43 k-points) on 16 vCPUs (AMD EPYC).", "Together these used 20 vCPU-minutes."]}}